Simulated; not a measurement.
{"formula": "Nb3W4Cr", "space_group": "P4/mmm", "property": "optical response and colour of a metal", "method": {"name": "r²SCAN", "program": "dft", "known_error": "In our tests on 21 metals, its reflectance near 633 nm missed the measured one by 4 percentage points in the median, but by 19 to 28 in copper, TiN and AuAl₂, and in an earlier test by 38 in VN."}, "notes": ["The spectrum is that of independent particles, without local fields or spin–orbit coupling. The free electrons' damping isn't calculated, but taken as 0.1 eV. The transitions between bands are smeared by 0.1 eV, and their lifetimes, which would smooth peaks and dips, are left out.", "A reflectance is a flat surface's at normal incidence, and the colour is that of its mirror reflection in daylight. They and ε are means over polarisations. The film is free-standing and has that mean ε, and the sunlight is AM1.5G. The sphere is far smaller than the wavelength, and a value for a range is a mean over photon energy.", "The lowest plasmon is taken as the first energy at which ε₁ rises through zero with an ε₂ under 2, or under 5 if that zero is sharp. The strongest peak of energy loss can lie far higher. Over 8 eV ε₁ often grazes zero, so the plasmon can be many eV wide, and another zero could have counted. Its energy hasn't been tested against measurement.", "The remaining notes are on the crystal's structure and ground state.", "r²SCAN puts the magnetic metals Cr, Fe and Co too low in energy beside many of their compounds, so one that has been made can seem unstable, most of all where that element is among its competing phases."], "structure": {"cell": {"a": 3.174, "c": 12.749}, "sites": [["Nb", "1a", 0, 0, 0], ["Nb", "2g", 0, 0, 0.2558], ["W", "2h", 0.5, 0.5, 0.1291], ["W", "2h", 0.5, 0.5, 0.3858], ["Cr", "1b", 0, 0, 0.5]], "relaxed_in": "r²SCAN", "starting_structure": "a calculated one from the Alexandria database"}, "values": {"unscreened_plasma_energy_of_free_electrons_eV": 6.91, "least_unscreened_plasma_energy_over_polarisations_eV": 5.91, "polarisation_of_plasmon_and_onset": "across c", "lowest_plasmon_eV": 23.97, "interband_onset_eV": null, "reflectance_percent": {"450 nm": 55, "550 nm": 61, "633 nm": 62, "650 nm": 62}, "permittivity_at_633_nm": {"ε1": -4.2, "ε2": 28}, "interband_ε2": {"0.5 eV": 66, "0.75 eV": 33, "1 eV": 33, "1.25 eV": 34, "1.5 eV": 32, "2 eV": 27, "3 eV": 20, "5 eV": 23}, "plasmonic_quality_−ε1/ε2_at_633_nm": 0.15, "colour_CIELAB": {"L*": 82, "a*": -1, "b*": 5, "C*": 5}, "sunlight_absorbed_by_an_opaque_piece_percent": 34, "daylight_through_a_10_nm_film_percent": 16, "width_of_hyperbolic_range_eV": 0.0, "absorption_of_a_small_sphere_in_water_um2_per_um3": {"400 to 700 nm": 11, "700 to 1350 nm": 3.9}, "mean_interband_ε2_from_800_to_2500_nm": 36}, "ground_state": {"method": "r²SCAN", "program": "dft", "energy_above_hull_meV_per_atom": 104, "magnetic_order": "none"}, "notes_on_the_results": {"notes": ["The free electrons' plasma energy is 6.91 eV (7.4 across c and 5.9 along c). The plasmon is given for light polarised across c, where the crystal conducts best. That polarisation's ε₁ first rises through zero at 3.71 eV, but with an ε₂ of 14 that is too damped to count as a plasmon. The lowest zero that is sharp, or has little loss, is the plasmon at 23.97 eV.", "Up to 8 eV, the mean ε₂ of the transitions between bands has a local peak of 24 at 4.8 eV. For light polarised across c, the ε₂ of the transitions between bands is already over 1 at 0.3 eV, the lowest energy that is looked at, so no onset is given. A clear window, in which it stays under 1 just above the plasmon, is looked for only where the plasmon lies under 5 eV.", "Between 0.5 and 5 eV, a small sphere of it in water absorbs with its most prominent peak at 3.72 eV, where its cross-section for each volume is 25 μm² per μm³ and ε is 0.15 + 14i for the polarisation that absorbs most. The sphere's plasmon needs ε₁ near −3.5 and a small ε₂.", "From 2.83 eV to 3.27 eV, ε₁ is negative for one polarisation and positive for another, and that is the widest of several such stretches. But to count as hyperbolic it has to be larger in size than ε₂ in both, and no such range is 0.05 eV wide. Within that stretch it comes nearest at 3.04 eV, where ε is −1.4 + 20i across c and 0.86 + 19i along c."]}, "run_times": {"this_property": ["r²SCAN single point with independent-particle optics (8 atoms, 484 k-points, 242-point k-mesh for the optics, 135 bands, k·p interpolation between the k-points): 65 s on 4 vCPUs (AMD EPYC)."]}}